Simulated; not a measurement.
{"formula": "Cu2SnS3", "space_group": "Cc", "property": "the electronic and static permittivities, Born charges and optical vibrations at Γ", "method": {"name": "the dielectric response, starting from the crystal as relaxed in HSE06", "program": "our DFT code", "as_run": ["Our DFT code calculated the response to a field and the vibrations at Γ by perturbation theory in HSE06, for the relaxed crystal. The force constants come from a coarser k-mesh than usual, on which soft polar vibrations come out too soft."], "in_general": "Perturbation theory gives the electronic permittivity and, except in most magnets, the Born charges. Where it can't take the ground state's functional, another stands in. Harmonic vibrations give the ions' part. Against measurements, r²SCAN's electronic permittivity was typically 5% off (HSE06's 2%), at worst 31% high or 66% low, and the top frequency 3%. Across 120 crystals, r²SCAN's static permittivity was typically 4% off below 20, and 21% above. Our DFT code gives the electrons' response and force constants. A repeat uses VASP. Our own scripts take slopes where runs give only forces or Berry phases, impose symmetry and sum rules, find the modes, and apply Gonze and Lee's formulas."}, "caution": "Some of these results are doubtful; see the notes after them.", "values": {"electronic_permittivity": null, "static_permittivity": null, "refractive_index": null, "birefringence": null, "lowest_optical_vibration_at_Γ_in_cm⁻¹": null, "highest_vibration_at_Γ_without_the_longitudinal_shift_in_cm⁻¹": null, "highest_vibration_at_Γ_with_the_longitudinal_shift_in_cm⁻¹": null}, "structure": {"cell": {"a": 6.679, "b": 11.583, "c": 6.696, "beta": 109.45}, "sites": [["Cu", "4a", 0, 0.083, 0], ["Cu", "4a", 0.0138, 0.248, 0.4997], ["Sn", "4a", 0.0263, 0.4082, 0.0186], ["S", "4a", 0.3794, 0.0863, 0.1249], ["S", "4a", 0.3816, 0.2561, 0.634], ["S", "4a", 0.4036, 0.4154, 0.1332]], "relaxed_in": "HSE06", "starting_structure": "a measured one from the Crystallography Open Database"}, "notes_on_the_results": {"notes": ["Our DFT code calculated the response to a field and the vibrations at Γ by perturbation theory in HSE06, for the relaxed crystal. The force constants come from a coarser k-mesh than usual, on which soft polar vibrations come out too soft.", "This tool's values are printed only as calculated, and are too unsure to count as results. The response to a field didn't converge with the k-points of our usual mesh, and no finer one was run.", "Electronic permittivity ε∞, with the ions held: 7.59 along b, and from 7.35 to 7.49 in the plane of a and c, with a mean of 7.47. Well below the gap and above the vibrations, the mean gives a refractive index of 2.734, and the birefringence is 0.043.", "Born charges in e, as means over directions: Cu1 +0.91, Cu2 +0.90, Sn +3.20 (principal values +2.92, +3.22 and +3.47), S1 −1.95 (principal values −3.23, −1.52 and −1.09), S2 −1.49 (principal values −1.85, −1.40 and −1.21), S3 −1.58 (principal values −2.01, −1.42 and −1.32).", "Static permittivity, with the ions free and the cell held: 9.99 along b, and from 9.53 to 10.7 in the plane of a and c, with a mean of 10.1. Of the 2.61 that the ions add to the mean, 0.56 comes from the vibration at 231 cm⁻¹ (kinetic energy 73% S and 23% Cu), 0.36 from that at 242 cm⁻¹ (78% S and 16% Cu) and 0.24 from that at 213 cm⁻¹ (86% S). The lowest vibration that adds 0.1 or more is at 78 cm⁻¹ (58% Cu, 28% Sn and 14% S), and adds 0.10. The polar vibrations' mean frequency, weighted by what each adds and taken over inverse squares, is 193 cm⁻¹. That leaves out those under 78 cm⁻¹, which together add only 0.09.", "Optical vibrations at Γ, without the longitudinal shift, run from 56 to 374 cm⁻¹, and number 33. The lowest one's kinetic energy is 63% Cu, 20% Sn and 17% S, and the highest one's 79% S and 21% Sn. With the field that a long polar wave brings, the highest frequency in any direction is 385 cm⁻¹."], "on_the_method": {"caveats": ["This tool's values are printed only as calculated, and are too unsure to count as results."]}}, "run_times": {"this_calculation": ["Our DFT code, HSE06 DFPT Γ-point phonons with their ground state (12 atoms, 3×3×3 k-mesh): 5.7 min on 16 vCPUs (AMD EPYC).", "Our DFT code, HSE06 single point (12 atoms, 36 k-points): 22 s on 16 vCPUs (AMD EPYC).", "Our DFT code, HSE06 DFPT permittivity and Born charges with their ground state (12 atoms, 36 k-points): 11 min on 32 vCPUs (Intel Xeon).", "Together these used 7.4 vCPU-hours."]}}